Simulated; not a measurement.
{"formula": "Ca2Cu4GaGe3", "space_group": "P-4m2", "property": "orbital make-up of the electronic states", "method": {"name": "r²SCAN, with Löwdin's projections of the states", "program": "our DFT code", "known_error": "In our tests on 61 crystals, our DFT code and VASP agreed within 0.05 eV on a centre and 1 point on a share nine times in ten, but another choice of orbitals often changes a share by 10 to 60% of itself, and typically moves a centre by 0.1 eV, or by 0.3 for an early metal's d and 0.7 for a metal's p."}, "notes": ["Our DFT code projects the states on free atoms' orbitals, made orthogonal by Löwdin's method, and our own script averages over energy, so counts and shares are approximate.", "A shell's centre is the mean energy of the middle 80% of its filled states, over all its element's atoms, and its marks are the means around their 10% and 90% points. Its count includes its share of the bonds, so a formally empty shell has one too.", "Energies are from the Fermi level, and states are counted down to −12 eV, or −17 for Ga 4s, Ga 4p, Ge 4s and Ge 4p. A shell may have gaps between its marks, so its centre is a mean and needn't be a level. Weight in a distant band can pull a mark far out, and the centre too.", "Densities of states are of both spins, and are converged to about 5%, except beside narrow peaks and in dips. Those at the Fermi level are averaged over about 0.1 eV, so beside a steep edge they take in its tail.", "The rest of the states lies in shells that aren't named, such as most elements' outer s, or in no orbital, as between the atoms. Most metals' empty p shells aren't projected on, so their neighbours' counts and shares take in part of that weight.", "The empty d shell of Ca is projected on for the shares, and not for the counts.", "The d shell of Ca is wide enough to take in part of the neighbours' states, so its weight at the Fermi level can be too high."], "values": {"filled_shells": {"Cu 3d": {"electrons_per_atom": 9.7, "centre_eV": -3.44, "lower_mark_eV": -4.3, "upper_mark_eV": -2.4}, "Ga 4s": {"electrons_per_atom": 1.4, "centre_eV": -6.35, "lower_mark_eV": -10.0, "upper_mark_eV": -1.6}, "Ga 4p": {"electrons_per_atom": 2.5, "centre_eV": -3.28, "lower_mark_eV": -8.9, "upper_mark_eV": -0.5}, "Ge 4s": {"electrons_per_atom": 1.6, "centre_eV": -8.69, "lower_mark_eV": -10.5, "upper_mark_eV": -2.9}, "Ge 4p": {"electrons_per_atom": 3.5, "centre_eV": -2.93, "lower_mark_eV": -5.6, "upper_mark_eV": -0.5}}, "states_at_the_fermi_level_per_eV_per_atom": 0.37, "mean_states_per_eV_per_atom_in_ranges_from_the_fermi_level": {"−1.5 to 0 eV": 0.46, "−0.3 to 0 eV": 0.4, "0 to 0.3 eV": 0.35, "0 to 1.5 eV": 0.29}, "shares_at_the_fermi_level_percent": {"Ge 4p": 42, "Ca 3d": 17, "Cu 3d": 15, "Ga 4p": 10, "Ge 4s": 3, "Ga 4s": 2, "the rest": 9}, "states_at_the_fermi_level_per_eV_per_atom_of_its_element": {"Ca 3d": 0.32, "Cu 3d": 0.14, "Ga 4s": 0.084, "Ga 4p": 0.38, "Ge 4s": 0.041, "Ge 4p": 0.52}}, "structure": {"cell": {"a": 4.09, "c": 10.249}, "sites": [["Ca", "2g", 0, 0.5, 0.2439], ["Cu", "1a", 0, 0, 0], ["Cu", "1b", 0.5, 0.5, 0], ["Cu", "2g", 0, 0.5, 0.6355], ["Ga", "1c", 0.5, 0.5, 0.5], ["Ge", "1d", 0, 0, 0.5], ["Ge", "2g", 0, 0.5, 0.8694]], "relaxed_in": "r²SCAN", "starting_structure": "a calculated one from the Alexandria database"}, "ground_state": {"method": "r²SCAN", "program": "our DFT code", "energy_above_hull_meV_per_atom": 18, "magnetic_order": "none"}, "notes_on_the_results": {"notes": ["Within 1.5 eV of the Fermi level the density of states, per eV and atom and averaged over about 0.1 eV, is highest (0.52) at −1.25 eV. Within 1.5 eV of the Fermi level it is lowest (0.21) at +1.30 eV."]}, "run_times": {"this_property": ["Our DFT code, r²SCAN single point with density of states, 2 runs (10 atoms, 324 k-points, 1,792-point k-mesh for the density of states): 28 to 36 s each on 16 vCPUs (AMD EPYC).", "Of these, the runs added for the analysis of the shells (methods run: r²SCAN) used 9.6 vCPU-minutes.", "Of these, the runs added for the analysis of the Fermi level (methods run: r²SCAN) used 7.5 vCPU-minutes.", "A calculation may also rest on runs that weren't added for it."]}}